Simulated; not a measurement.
{"formula": "RbBaHgBr5", "space_group": "C2/c", "property": "Bader charges", "method": {"name": "r²SCAN+rVV10, with Bader's analysis of the density", "program": "our DFT code", "known_error": "In our tests on over 100 crystals, our DFT code's and VASP's mean charges of an element differed by 0.01 e in the median, and by about 0.3 e at most, in perchlorates, where our DFT code's match a calculation with all the electrons."}, "notes": ["Sites are numbered by element in the order of the structure's list, and are given only where an element's atoms differ by 0.05 e or more.", "A Bader charge is not an oxidation state: in a salt it's usually smaller, and in an alloy it also counts how the atoms share the space.", "Our own script averages the atoms' charges, and gives any maximum of the density on a bond between two like atoms of a non-metal or metalloid to those atoms.", "The values leave out spin–orbit coupling.", "The remaining notes are on the crystal's structure and ground state.", "The gap of a halide in r²SCAN+rVV10 is typically 25 to 35% too narrow, by our tests.", "With spin–orbit coupling a gap in r²SCAN+rVV10 is usually too narrow, so it needn't be nearer the real one than the gap without."], "structure": {"cell": {"a": 9.81, "b": 13.352, "c": 10.676, "beta": 111.91}, "sites": [["Rb", "4e", 0, 0.3614, 0.25], ["Ba", "4a", 0, 0, 0], ["Hg", "4e", 0, 0.6808, 0.25], ["Br", "4e", 0, 0.1139, 0.25], ["Br", "8f", 0.1392, 0.214, 0.6271], ["Br", "8f", 0.1649, 0.4344, 0.9551]], "relaxed_in": "r²SCAN+rVV10", "starting_structure": "a calculated one from the Alexandria database"}, "values": {"mean_charges_e": {"Rb": 0.87, "Ba": 1.56, "Hg": 0.72, "Br": -0.63}, "charges_of_unlike_sites_e": {"Br1": -0.78, "Br2": -0.58, "Br3": -0.6}, "mean_basin_volumes_Å3": {"Rb": 30.8, "Ba": 28.7, "Hg": 26.7, "Br": 44.8}}, "ground_state": {"method": "r²SCAN+rVV10", "program": "our DFT code", "energy_above_hull_meV_per_atom": 108, "magnetic_order": "none"}, "notes_on_the_results": {"notes": ["The basins leave out 4% of the cell, where the density is under 0.001 electrons per bohr³."]}, "run_times": {"this_property": ["Our DFT code, r²SCAN+rVV10 single point with Bader charges (16 atoms, 63 k-points): 17 s on 16 vCPUs (Intel Xeon)."]}}